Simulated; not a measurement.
{"formula": "FeAlIrO6", "space_group": "P-31c", "property": "band gap", "method": {"name": "HSE06, without phonons or spin–orbit coupling", "program": "dft", "known_error": "In our tests on 44 magnetic insulators of 3d metals, HSE06 missed the measured gap, mostly an edge of absorption, by 0.7 eV on average, and was usually too wide."}, "notes": ["The least direct gap is taken within one spin.", "HSE06's band edges were sought on its k-mesh, at points where the ground state's bands lie at or near their edges, and where its own levels pointed to a narrower gap. So a place that symmetry doesn't fix is usually taken from those bands, and is only rough.", "HSE06 with spin–orbit coupling isn't set up here for magnets.", "Spin–orbit coupling, which is left out, may change this gap.", "An atomic sphere holds only a third to three quarters of a 4d or 5d ion's spin.", "Coordinates of k are in the reciprocal axes of the conventional cell.", "The remaining notes are on the crystal's structure and ground state.", "A non-collinear magnetic order, of which none was calculated, may be lower.", "The ground state's two gaps alone don't show whether spin–orbit coupling has inverted the bands.", "The magnetic orders were compared without spin–orbit coupling, which is strong on Ir, and can change which is lowest.", "r²SCAN+U can choose the wrong magnetic order, or give one to a crystal that really has none."], "caution": "Some of these results are doubtful; see the notes after them.", "structure": {"cell": {"a": 4.893, "c": 8.657}, "sites": [["Fe", "2b", 0, 0, 0], ["Al", "2c", "1/3", "2/3", 0.25], ["Ir", "2d", "2/3", "1/3", 0.25], ["O", "12i", 0.006, 0.3486, 0.131]], "relaxed_in": "r²SCAN+U (U = 2.5 eV on Fe)", "starting_structure": "a calculated one from the Alexandria database"}, "values": {"band_gap_eV": 1.04, "gap_type": "between opposite spins", "valence_top_at": "near k = (0.5, 0, 0.33)", "conduction_bottom_at": "M", "least_direct_gap_eV": 1.28, "least_direct_gap_at": "M", "band_gap_with_spin_orbit_eV": null, "sizes_of_the_largest_moments_within_atomic_spheres_μB": {"Fe": 4.06, "Ir": 1.13, "O": 0.11}}, "ground_state": {"method": "r²SCAN+U", "program": "dft", "energy_above_hull_meV_per_atom": 78, "band_gap_eV": 0.0, "band_gap_with_spin_orbit_eV": 0.07, "magnetic_order": "ferrimagnetic", "kind_of_order_is_decided_in_this_method": false}, "notes_on_the_results": {"notes": ["The valence top is in the minority spin, and the conduction bottom in the other.", "At their nearest, the two edges' k-points lie 0.24 Å⁻¹ apart.", "HSE06 can hold up moments and open a false gap in a compound of a 4d or 5d metal that is really a metal, as many ruthenates and molybdates are.", "The structure was relaxed as a metal's, since r²SCAN+U leaves it no gap.", "The remaining notes are on the crystal's structure and ground state.", "The magnetic order is undecided, since the lowest states are too close to rank with confidence.", "The gap depends on the order: in r²SCAN+U and on the same k-points, another state, with opposed spins and no net moment, has a gap of 0.40 eV.", "The crystal comes out as a metal with its U, which suits insulators: a U favours moments, and an order of charges or orbitals that would open a gap can be missed."]}, "run_times": {"this_property": ["HSE06 single point with band energies, 2 runs (18 atoms, 96 k-points, spin-polarised): 69 s (bands at 5 k-points) and 70 s (bands at 2 k-points) on 16 vCPUs (AMD EPYC)."]}}